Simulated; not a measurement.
{"material": "NiP on c-BN(001)", "family": "contacts to nitride semiconductors", "design": {"semiconductor": "c-BN", "face": "(001)", "contact": "NiP"}, "name": "NiP on c-BN(001)", "semiconductor": "c-BN", "semiconductor_face": "(001)", "contact": "NiP", "contact_structure": "relaxed from COD 1537574", "contact_space_group": "Pbca", "spin": "none, so any magnetic order is left out", "terminating_element": null, "segregated_element": null, "method": "Periodic cells of alternating semiconductor and contact, each with two interfaces and its own orientation of the contact, which takes the strain. The learned potential PET-MAD chose each cell's endings and arrangement. Our DFT code then relaxed all but the semiconductor's middle in r²SCAN (PAW, 480 eV). A barrier joins r²SCAN's Fermi level to the bulk's HSE06 band edges through the electrostatic potential in that middle, with spin–orbit coupling in the valence edge. It and the interface energy are means of the cell's two interfaces. The interface energy is against the bulk semiconductor and the strained contact, whose strain energy is the learned potential's, at the chemical potentials given, which are in the middle of any range that is left free, and against the pure element for any added atoms. That with no reservoir has each cell at the potentials that favour it least, of those that the two crystals allow. A relaxation has settled once its forces are under 0.12 eV/Å and the next step promises under 0.03 eV, or once they are under 0.35 eV/Å and two steps have gained under 0.03 eV.", "check_against_measurements": {"summary": "This method failed its comparison with measurements on such contacts. Against published electron barriers of 13 contacts on GaN and AlN, it was 1.16 eV off (root mean square), though studies of n-type and p-type layers differ by more than that among themselves. Within one study, the difference between two contacts was 1.00 eV off, which is worse than the 0.42 eV of predicting none. AlGaN₂, BN, most compounds and interface energies are unchecked. That comparison came before the search was made to favour stoichiometric faces, and a rerun of most of its cases was still worse than predicting none. The calculated gaps of GaN and AlN are 3.15 and 5.61 eV, against a measured 3.43 (Liu et al., MRS Proceedings) and 6.02 (Physical Review B 82, 075208, 2010). So these values are this method's, and aren't known to be a real contact's.", "properties": {}}, "notes": ["with one cell, the barrier is that of the arrangement found, and another search could give a different one", "every interface is clean and at 0 K; the search lets the outer 3 to 4 Å of each crystal mix, which for a reactive metal can take up most or all of the contact, as that may be only 11 Å thick", "the search is short and can miss the lowest arrangement, and the barriers have no image lowering or band bending", "the k-mesh is shifted to leave out the zone's centre, so states at a band's very edge aren't sampled; a negative barrier means that the Fermi level lies in the band, and its size is rough", "VASP supplied the band edges' small steps from the k-mesh to the true extrema, and the spin–orbit shift", "in choosing the cells, any more or less N than a stoichiometric face has was priced at whichever end of the semiconductor's range of chemical potentials favours it least"], "electron_barrier_eV": 3.02, "hole_barrier_eV": 2.77, "hse06_band_gap_eV": 5.78, "interface_energy_J_per_m2": 4.12, "interface_energy_with_no_reservoir_J_per_m2": 4.19, "values_are": "means over the cells", "cells_without_a_result": 0, "barrier_standard_error_eV": 0.27, "barrier_standard_error_is": "from the 0.27 eV by which such a contact's cells usually scatter", "chemical_potentials_against_the_elements_eV": {"B": -1.32, "N": -1.32, "Ni": -0.47, "P": -0.47}, "cells": [{"contact_face": "(101)", "contact_strains_percent": [5.2, -6.3], "area_angstrom2": 52.2, "formula": "B72N72Ni28P27", "electron_barrier_eV": 3.02, "hole_barrier_eV": 2.77, "interface_energy_J_per_m2": 4.12, "k_mesh": [4, 4, 1], "largest_force_eV_per_angstrom": 0.266, "relaxation_settled": true, "thickest_mixed_layer_angstrom": 0.0, "contact_atoms": 55, "contact_atoms_over_3.6_angstrom_from_the_semiconductors": 28, "structure_from_the_learned_potential": {"lattice_angstrom": [[5.11, 5.11, 0.0], [-5.11, 5.11, 0.0], [3.907, 1.159, 29.846]], "species": ["P", "Ni", "P", "P", "Ni", "Ni", "P", "Ni", "Ni", "P", "Ni", "Ni", "Ni", "P", "P", "N", "N", "N", "N", "B", "B", "B", "B", "B", "B", "B", "B", "N", "N", "N", "N", "N", "N", "N", "N", "B", "B", "B", "B", "B", "B", "B", "B", "N", "N", "N", "N", "N", "N", "N", "N", "B", "B", "B", "B", "B", "B", "B", "B", "N", "N", "N", "N", "N", "N", "N", "N", "B", "B", "B", "B", "B", "B", "B", "B", "N", "N", "N", "N", "N", "N", "N", "N", "B", "B", "B", "B", "B", "B", "B", "B", "N", "N", "N", "N", "N", "N", "N", "N", "B", "B", "B", "B", "B", "B", "B", "B", "N", "N", "N", "N", "N", "N", "N", "N", "B", "B", "B", "B", "B", "B", "B", "B", "N", "N", "N", "N", "N", "N", "N", "N", "B", "B", "B", "B", "B", "B", "B", "B", "N", "N", "N", "N", "N", "N", "N", "N", "B", "B", "B", "B", "B", "B", "B", "B", "N", "N", "N", "N", "P", "P", "Ni", "Ni", "P", "P", "Ni", "P", "Ni", "Ni", "P", "P", "Ni", "Ni", "Ni", "P", "P", "Ni", "Ni", "P", "P", "Ni", "Ni", "P", "P", "Ni", "Ni", "P", "P", "Ni", "Ni", "P", "P", "Ni", "Ni", "P", "P", "Ni", "Ni", "P"], "cartesian_positions_angstrom": [[-0.987, 1.406, -11.744], [0.484, 5.221, -11.312], [1.772, 3.466, -10.968], [-3.988, 4.252, -10.93], [1.116, 1.364, -11.047], [-1.043, 8.553, -10.891], [-1.279, 6.369, -10.761], [-2.147, 3.054, -10.683], [3.71, 6.038, -9.706], [1.466, 6.093, -9.495], [-2.641, 5.448, -9.472], [1.323, 3.022, -8.825], [1.252, 8.164, -8.774], [-1.301, 8.372, -8.683], [-1.254, 3.104, -8.612], [1.285, 5.003, -8.143], [3.827, 4.93, -8.102], [-1.313, 4.853, -8.076], [-3.808, 4.89, -8.042], [-0.012, 5.091, -7.3], [-5.082, 5.089, -7.277], [2.546, 5.073, -7.243], [0.049, 7.725, -7.199], [-2.572, 5.025, -7.194], [0.193, 2.589, -7.172], [-2.56, 2.599, -7.17], [2.332, 2.581, -7.146], [-0.009, 6.406, -6.406], [0.01, 1.28, -6.371], [2.56, 6.391, -6.379], [-2.554, 6.384, -6.36], [0.019, 3.843, -6.288], [2.538, 3.833, -6.274], [-0.002, 8.942, -6.28], [-2.56, 3.804, -6.229], [1.281, 6.389, -5.44], [-1.277, 6.396, -5.443], [-1.269, 1.284, -5.441], [-3.832, 6.379, -5.419], [3.833, 3.827, -5.389], [-1.265, 3.82, -5.38], [1.272, 8.93, -5.37], [1.273, 3.846, -5.37], [3.835, 5.121, -4.524], [-1.271, 7.654, -4.512], [-1.27, 5.119, -4.525], [1.276, 5.13, -4.516], [-3.834, 5.114, -4.513], [1.275, 2.547, -4.507], [1.275, 7.647, -4.513], [-1.267, 2.539, -4.51], [5.112, 5.121, -3.608], [0.001, 2.545, -3.604], [-2.55, 2.543, -3.609], [-2.55, 5.12, -3.611], [2.558, 2.545, -3.608], [2.557, 5.124, -3.61], [0.0, 5.121, -3.61], [0.008, 7.653, -3.605], [0.0, 1.278, -2.71], [0.0, 3.832, -2.71], [-2.555, 3.832, -2.71], [-2.555, 6.387, -2.71], [2.555, 3.832, -2.71], [2.555, 6.387, -2.71], [0.0, 6.387, -2.71], [0.0, 8.942, -2.71], [-3.832, 3.832, -1.807], [1.278, 1.278, -1.807], [3.832, 6.387, -1.807], [-1.278, 3.832, -1.807], [-1.278, 6.387, -1.807], [3.832, 3.832, -1.807], [1.278, 3.832, -1.807], [1.278, 6.387, -1.807], [-3.832, 5.11, -0.903], [1.278, 2.555, -0.903], [-1.278, 2.555, -0.903], [-1.278, 5.11, -0.903], [-1.278, 7.665, -0.903], [3.832, 5.11, -0.903], [1.278, 5.11, -0.903], [1.278, 7.665, -0.903], [-2.555, 2.555, 0.0], [-2.555, 5.11, 0.0], [5.11, 5.11, 0.0], [0.0, 2.555, 0.0], [0.0, 5.11, 0.0], [0.0, 7.665, 0.0], [2.555, 2.555, 0.0], [2.555, 5.11, 0.0], [-2.555, 3.832, 0.903], [-2.555, 6.387, 0.903], [0.0, 1.278, 0.903], [0.0, 3.832, 0.903], [0.0, 6.387, 0.903], [0.0, 8.942, 0.903], [2.555, 3.832, 0.903], [2.555, 6.387, 0.903], [3.832, 6.387, 1.807], [-1.278, 3.832, 1.807], [-3.832, 3.832, 1.807], [1.278, 1.278, 1.807], [1.278, 3.832, 1.807], [1.278, 6.387, 1.807], [-1.278, 6.387, 1.807], [3.832, 3.832, 1.807], [-1.278, 2.555, 2.71], [-1.278, 5.11, 2.71], [-3.832, 5.11, 2.71], [1.278, 2.555, 2.71], [1.278, 5.11, 2.71], [1.278, 7.665, 2.71], [-1.278, 7.665, 2.71], [3.832, 5.11, 2.71], [5.111, 5.107, 3.604], [-0.008, 2.549, 3.596], [2.559, 7.669, 3.602], [-2.548, 5.106, 3.601], [2.566, 2.557, 3.6], [2.56, 5.122, 3.6], [-0.01, 5.125, 3.598], [-0.002, 7.673, 3.604], [-0.005, 3.841, 4.491], [2.573, 3.841, 4.498], [2.55, 6.399, 4.507], [-0.005, 8.939, 4.513], [-0.001, 1.27, 4.504], [-0.005, 6.403, 4.517], [-2.544, 6.381, 4.511], [-2.554, 3.832, 4.514], [1.282, 3.838, 5.348], [-3.822, 6.37, 5.39], [3.83, 6.39, 5.401], [1.269, 6.403, 5.404], [1.271, 8.942, 5.402], [-1.262, 8.944, 5.41], [-1.277, 3.838, 5.409], [-1.276, 6.394, 5.44], [1.286, 2.584, 6.236], [1.272, 5.114, 6.278], [-1.273, 2.537, 6.311], [-3.819, 5.075, 6.313], [3.835, 5.104, 6.312], [1.253, 7.668, 6.351], [-1.269, 5.145, 6.367], [-1.292, 7.67, 6.392], [2.545, 5.052, 7.121], [0.05, 2.535, 7.148], [2.496, 2.664, 7.183], [0.034, 5.034, 7.182], [-2.568, 2.62, 7.2], [-2.565, 5.035, 7.264], [-5.082, 5.096, 7.246], [-0.01, 7.752, 7.293], [0.214, 1.302, 8.031], [0.139, 3.803, 8.052], [-2.464, 3.8, 8.124], [-0.039, 8.974, 8.148], [-3.181, 6.491, 8.55], [2.349, 6.264, 8.611], [2.044, 3.948, 8.85], [0.316, 6.05, 9.163], [-1.174, 3.624, 9.178], [-0.972, 9.161, 9.534], [-0.898, 1.528, 9.661], [-0.931, 7.108, 10.58], [-3.082, 6.28, 10.654], [-1.114, 4.739, 11.007], [1.077, 4.8, 10.999], [-3.361, 4.099, 11.325], [4.902, 5.142, 11.353], [1.197, 7.041, 11.472], [2.562, 3.331, 11.504], [-1.636, 1.776, 11.708], [0.945, 1.748, 12.507], [2.214, 5.345, 12.873], [-1.087, 6.944, 12.879], [-1.921, 4.809, 13.128], [3.952, 4.049, 13.151], [-4.127, 4.788, 13.403], [-0.606, 3.097, 13.247], [1.005, 7.018, 13.725], [0.867, 4.469, 14.525], [-2.714, 3.429, 14.776], [0.909, 1.873, 14.832], [-2.036, 7.618, 14.867], [-1.311, 1.784, 15.025], [3.055, 4.757, 15.128], [-0.458, 6.159, 15.257], [-4.306, 4.773, 15.61], [-1.948, 4.829, 16.484], [-0.726, 8.433, 16.57], [0.835, 4.785, 16.844], [0.164, 2.62, 16.862], [0.899, 7.014, 16.89], [-2.083, 2.639, 16.979], [-3.578, 6.07, 17.33], [3.014, 4.902, 17.418]]}, "structure_relaxed_in_r2scan": {"lattice_angstrom": [[5.11, 5.11, 0.0], [-5.11, 5.11, 0.0], [3.87, 0.941, 29.849]], "species": ["P", "Ni", "P", "P", "Ni", "Ni", "P", "Ni", "Ni", "P", "Ni", "Ni", "Ni", "P", "P", "N", "N", "N", "N", "B", "B", "B", "B", "B", "B", "B", "B", "N", "N", "N", "N", "N", "N", "N", "N", "B", "B", "B", "B", "B", "B", "B", "B", "N", "N", "N", "N", "N", "N", "N", "N", "B", "B", "B", "B", "B", "B", "B", "B", "N", "N", "N", "N", "N", "N", "N", "N", "B", "B", "B", "B", "B", "B", "B", "B", "N", "N", "N", "N", "N", "N", "N", "N", "B", "B", "B", "B", "B", "B", "B", "B", "N", "N", "N", "N", "N", "N", "N", "N", "B", "B", "B", "B", "B", "B", "B", "B", "N", "N", "N", "N", "N", "N", "N", "N", "B", "B", "B", "B", "B", "B", "B", "B", "N", "N", "N", "N", "N", "N", "N", "N", "B", "B", "B", "B", "B", "B", "B", "B", "N", "N", "N", "N", "N", "N", "N", "N", "B", "B", "B", "B", "B", "B", "B", "B", "N", "N", "N", "N", "P", "P", "Ni", "Ni", "P", "P", "Ni", "P", "Ni", "Ni", "P", "P", "Ni", "Ni", "Ni", "P", "P", "Ni", "Ni", "P", "P", "Ni", "Ni", "P", "P", "Ni", "Ni", "P", "P", "Ni", "Ni", "P", "P", "Ni", "Ni", "P", "P", "Ni", "Ni", "P"], "cartesian_positions_angstrom": [[-1.136, 1.388, -11.774], [0.411, 5.275, -11.325], [1.632, 3.5, -10.984], [-4.048, 4.26, -10.916], [1.01, 1.366, -11.08], [-1.144, 8.594, -10.921], [-1.324, 6.419, -10.742], [-2.205, 3.07, -10.692], [3.707, 6.016, -9.723], [1.466, 6.108, -9.518], [-2.713, 5.531, -9.46], [1.335, 3.031, -8.802], [1.249, 8.167, -8.756], [-1.312, 8.377, -8.686], [-1.265, 3.119, -8.618], [1.285, 4.992, -8.152], [3.831, 4.941, -8.101], [-1.314, 4.847, -8.09], [-3.806, 4.912, -8.049], [-0.016, 5.085, -7.302], [-5.076, 5.092, -7.278], [2.546, 5.077, -7.251], [0.08, 7.722, -7.189], [-2.574, 5.022, -7.194], [0.122, 2.591, -7.175], [-2.599, 2.6, -7.161], [2.429, 2.576, -7.175], [-0.009, 6.402, -6.397], [0.008, 1.288, -6.367], [2.555, 6.392, -6.368], [-2.546, 6.386, -6.358], [0.018, 3.837, -6.292], [2.546, 3.829, -6.286], [-0.0, 8.945, -6.278], [-2.558, 3.806, -6.228], [1.274, 6.386, -5.44], [-1.276, 6.396, -5.448], [-1.271, 1.282, -5.445], [-3.829, 6.386, -5.428], [3.834, 3.83, -5.399], [-1.267, 3.826, -5.386], [1.274, 8.938, -5.377], [1.275, 3.841, -5.392], [3.833, 5.12, -4.521], [-1.276, 7.656, -4.516], [-1.272, 5.121, -4.518], [1.277, 5.12, -4.514], [-3.835, 5.119, -4.509], [1.278, 2.551, -4.508], [1.271, 7.652, -4.507], [-1.27, 2.542, -4.511], [5.108, 5.117, -3.611], [-0.0, 2.548, -3.608], [-2.552, 2.547, -3.61], [-2.552, 5.118, -3.612], [2.559, 2.55, -3.611], [2.56, 5.117, -3.613], [-0.003, 5.118, -3.612], [-0.003, 7.657, -3.61], [0.0, 1.278, -2.71], [0.0, 3.832, -2.71], [-2.555, 3.832, -2.71], [-2.555, 6.387, -2.71], [2.555, 3.832, -2.71], [2.555, 6.387, -2.71], [0.0, 6.387, -2.71], [0.0, 8.942, -2.71], [-3.832, 3.832, -1.807], [1.278, 1.278, -1.807], [3.832, 6.387, -1.807], [-1.278, 3.832, -1.807], [-1.278, 6.387, -1.807], [3.832, 3.832, -1.807], [1.278, 3.832, -1.807], [1.278, 6.387, -1.807], [-3.832, 5.11, -0.903], [1.278, 2.555, -0.903], [-1.278, 2.555, -0.903], [-1.278, 5.11, -0.903], [-1.278, 7.665, -0.903], [3.832, 5.11, -0.903], [1.278, 5.11, -0.903], [1.278, 7.665, -0.903], [-2.555, 2.555, 0.0], [-2.555, 5.11, 0.0], [5.11, 5.11, 0.0], [0.0, 2.555, 0.0], [0.0, 5.11, 0.0], [0.0, 7.665, 0.0], [2.555, 2.555, 0.0], [2.555, 5.11, 0.0], [-2.555, 3.832, 0.903], [-2.555, 6.387, 0.903], [0.0, 1.278, 0.903], [0.0, 3.832, 0.903], [0.0, 6.387, 0.903], [0.0, 8.942, 0.903], [2.555, 3.832, 0.903], [2.555, 6.387, 0.903], [3.832, 6.387, 1.807], [-1.278, 3.832, 1.807], [-3.832, 3.832, 1.807], [1.278, 1.278, 1.807], [1.278, 3.832, 1.807], [1.278, 6.387, 1.807], [-1.278, 6.387, 1.807], [3.832, 3.832, 1.807], [-1.278, 2.555, 2.71], [-1.278, 5.11, 2.71], [-3.832, 5.11, 2.71], [1.278, 2.555, 2.71], [1.278, 5.11, 2.71], [1.278, 7.665, 2.71], [-1.278, 7.665, 2.71], [3.832, 5.11, 2.71], [5.11, 5.105, 3.61], [-0.003, 2.551, 3.607], [2.557, 7.664, 3.609], [-2.551, 5.109, 3.616], [2.56, 2.555, 3.611], [2.557, 5.112, 3.606], [-0.007, 5.118, 3.614], [-0.002, 7.665, 3.615], [-0.009, 3.837, 4.505], [2.565, 3.838, 4.504], [2.554, 6.394, 4.509], [-0.002, 8.936, 4.521], [-0.003, 1.266, 4.508], [-0.006, 6.4, 4.528], [-2.548, 6.384, 4.518], [-2.552, 3.828, 4.518], [1.272, 3.839, 5.366], [-3.823, 6.37, 5.396], [3.831, 6.389, 5.411], [1.271, 6.408, 5.419], [1.275, 8.934, 5.42], [-1.264, 8.935, 5.43], [-1.277, 3.843, 5.423], [-1.282, 6.386, 5.453], [1.288, 2.571, 6.244], [1.273, 5.113, 6.273], [-1.274, 2.538, 6.314], [-3.816, 5.078, 6.322], [3.839, 5.111, 6.312], [1.259, 7.673, 6.355], [-1.274, 5.138, 6.375], [-1.294, 7.657, 6.384], [2.538, 5.054, 7.094], [0.048, 2.562, 7.168], [2.508, 2.657, 7.157], [0.038, 5.115, 7.256], [-2.563, 2.619, 7.189], [-2.559, 5.022, 7.268], [-5.071, 5.112, 7.26], [-0.022, 7.69, 7.367], [0.23, 1.322, 8.043], [0.118, 3.816, 8.073], [-2.461, 3.777, 8.129], [-0.064, 9.003, 8.17], [-3.205, 6.528, 8.622], [2.336, 6.142, 8.647], [2.009, 3.844, 8.814], [0.277, 6.361, 8.947], [-1.173, 3.553, 9.19], [-1.026, 9.39, 9.475], [-0.902, 1.43, 9.636], [-1.018, 6.701, 10.613], [-3.188, 6.226, 10.771], [-1.175, 4.388, 11.155], [1.056, 4.565, 10.953], [-3.432, 3.883, 11.359], [4.884, 5.028, 11.406], [1.155, 6.802, 11.387], [2.944, 3.391, 11.132], [-1.631, 1.666, 11.714], [0.83, 1.453, 12.634], [2.185, 5.166, 12.814], [-1.298, 6.676, 12.842], [-2.077, 4.569, 13.226], [3.84, 3.787, 13.144], [-4.274, 4.476, 13.464], [-0.639, 2.948, 13.298], [0.834, 6.793, 13.649], [0.781, 4.416, 14.493], [-2.888, 3.139, 14.835], [0.77, 1.556, 14.876], [-2.206, 7.442, 14.854], [-1.425, 1.574, 15.048], [2.925, 4.586, 15.133], [-0.61, 5.987, 15.242], [-4.493, 4.514, 15.633], [-2.075, 4.629, 16.47], [-0.91, 8.229, 16.587], [0.73, 4.628, 16.846], [0.075, 2.443, 16.851], [0.774, 6.861, 16.833], [-2.19, 2.47, 17.011], [-3.733, 5.829, 17.285], [2.901, 4.76, 17.42]]}}], "notes_on_the_results": {"notes": ["the search could add or remove atoms at the chemical potentials given, as if from a reservoir, and the interface energy includes what that gained; had the two crystals been their only source, with pure elements left over, the same cells would give 4.19 J/m², or less if those elements reacted in turn"]}, "run_times": ["structure search with the learned potential PET-MAD (199 atoms): 1,372 s on 16 vCPUs (AMD EPYC).", "r²SCAN relaxation in our DFT code (199 atoms): 654 s on 16 vCPUs (Intel Xeon).", "r²SCAN single point in our DFT code (199 atoms): 812 s on 16 vCPUs (Intel Xeon)."]}